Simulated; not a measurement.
{"material": "amorphous Mg₂Y₂O₅ on GaN", "family": "amorphous insulators on GaN and silicon carbide", "design": {"channel": "GaN", "host": "Y", "guest": "Mg", "share": 0.5, "nitrogen": 0}, "what": "band alignment of amorphous Mg₂Y₂O₅ on GaN(0001)", "method": "The line-up is the mean of 10 stacks in r²SCAN, and the insulator's edges are the median of 6 vibrating cells in dielectric-dependent PBE0. All were quenched with the learned potential PET-MAD. The channel's edges are HSE06's, with spin–orbit coupling. The code is our DFT code, but for the channel's lattice and spin–orbit shift and the permittivity, which are VASP's. The interfaces are abrupt, with no interlayer. A stack has a gap if r²SCAN gives it over 0.3 eV at its one k-point. The others are averaged in, and the barriers are unsound if they are the majority. The optical permittivity is from r²SCAN in VASP.", "check_against_measurements": {"summary": "Barriers for holes were compared with 18 photoemission values from three groups, mostly of simple oxides on GaN. A change of insulator within one group's values was 0.63 eV off, against 1.03 eV for predicting no change, but among the metal oxides alone it was hardly better than predicting no change. Barriers for electrons failed the same check (1.6 eV off, no better than no change), and oxynitrides, the interface's own dipole and the other properties are unchecked.", "properties": {"barrier for holes": {"bar": "missed, with an error in a change of 0.63 eV, where 0.5 was allowed and predicting no change gives 1.03", "least_change_taken_as_resolved": "0.65 eV"}}, "failed": {"barrier for electrons": "an error in a change of 1.63 eV, against a bar of 0.50 and 1.60 for predicting no change"}}, "known_limit": "Against 12 measured cases on GaN and SiC, ten of this method's conduction edges were within about 0.8 eV, as often high as low. MgO's was about 3 eV too low, and that of an oxide of Al and Ti 1.5 eV too high. So a change in the barrier for electrons between insulators was no better than predicting none.", "caveats": ["By our own rule, a cell is partly crystallised if its cations' strongest Bragg peak is over half a perfect crystal's. Glassy ones have 0.15 to 0.4 of it, and some lie between.", "The hybrid's gaps of these glasses can miss those of real films by about 2 eV either way. Silica's is 9.9 eV against a measured 8.9 (Afanas'ev and Stesmans, 2000), and MgO's barriers on GaN are 2.3 eV for holes and 0.1 for electrons, against a measured 1.2 and 2.8 (Supardan and colleagues, 2019)."], "against_photoemission": "This very pair wasn't compared. In the check's MgO on GaN, the insulator's conduction edge over the channel's valence edge is 2.91 eV below one group's measured value, and the barrier for holes is 1.12 eV above one group's measured value. This design may miss by another amount.", "percent_of_stacks_with_a_gap": 100.0, "channel_gap_ev": 3.154, "values": {"electron_barrier_ev": 1.231, "hole_barrier_ev": 1.286, "insulator_gap_ev": 5.671, "density_g_cm3": 4.183, "optical_permittivity": 3.437}, "standard_errors_of_sampling": {"electron_barrier_ev": 0.161, "hole_barrier_ev": 0.147, "insulator_gap_ev": 0.101, "density_g_cm3": 0.026, "optical_permittivity": 0.015}, "partly_crystallised_but_counted_with_the_rest": {"stacks": "0 of 10", "cells_of_the_glass": "0 of 6"}, "definitions": "The barrier for holes is the channel's valence edge less the insulator's, and that for electrons is the insulator's conduction edge less the channel's. By our own rule, the glass's valence edge passes over one filled level for every 20 anions, which in oxides usually puts it 0.2 to 0.7 eV under the highest, and with nitrogen can put it further. Its conduction edge passes over up to as many empty levels that are spread over fewer than ten atoms.", "run_times": ["r²SCAN and HSE06 on the channel's crystal in our DFT code (4 atoms): 11 s on 16 vCPUs (Intel Xeon).", "melt, quench and vibrations of the glass with PET-MAD, 6 runs (108 atoms): 1,428 to 1,977 s each on 4 vCPUs (AMD EPYC).", "r²SCAN relaxation of the glass in our DFT code, 6 runs (108 atoms): 84 to 479 s each on 16 vCPUs (AMD EPYC, Intel Xeon).", "levels of the glass in our DFT code, once with HSE06 and twice with dielectric-dependent PBE0, 6 runs (108 atoms): 195 to 563 s each on 16 vCPUs (AMD EPYC, Intel Xeon).", "melt and quench of the insulator on the channel with PET-MAD, 10 runs (294 atoms): 842 to 1,812 s each on 16 vCPUs (AMD EPYC, Intel Xeon).", "r²SCAN relaxation of the stack in our DFT code, 10 runs (384 atoms): 378 to 953 s each on 16 vCPUs (AMD EPYC, Intel Xeon)."]}